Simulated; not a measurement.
{"formula": "Ba3CdTa2O9", "space_group": "P-3m1", "property": "dielectric response", "method": {"name": "r²SCAN perturbation theory, at 0 K", "program": "dft", "known_error": "In our tests against measurements, in r²SCAN, electronic permittivities under 5, in transition metals' compounds, were typically 10% off (4 crystals), and static ones over 40 were from 6 to 130% too high, the largest worst (8, mostly measured at room temperature)."}, "notes": ["The indices and the reflectance, at normal incidence, hold well below the gap and above the vibrations, and the polarisability is by Clausius and Mossotti's relation. A single permittivity is a mean over directions, and the single index and the reflectance follow from the mean electronic permittivity. The principal indices are listed lowest first, and the birefringence is their spread.", "Tensors have x along a and y in the plane of a and b, and a Born tensor is that of the atom at its site's listed position, with a row for each direction of the field. An element's sites are numbered in the structure's order.", "The listed frequencies are harmonic, at Γ and transverse, with each degenerate set given once. Stability away from Γ wasn't calculated.", "The values leave out spin–orbit coupling.", "The remaining notes are on the crystal's structure and ground state.", "In a wide-gap oxide of Ti, V, Nb, Ta, Mo or W, the gap in r²SCAN is typically 0 to 15% below the measured edge of absorption, by our tests.", "With spin–orbit coupling a gap in r²SCAN is usually too narrow, so it needn't be nearer the real one than the gap without."], "values": {"static_permittivity": 45.5, "electronic_permittivity": 4.37, "ionic_permittivity": 41.1, "refractive_index": 2.09, "principal_refractive_indices": [2.076, 2.099, 2.099], "birefringence": 0.023, "reflectance_below_the_gap": 0.125, "electronic_polarisability_Å3_per_formula_unit": 27.6, "static_permittivity_tensor": [[52.4, 0, 0], [0, 52.4, 0], [0, 0, 31.6]], "electronic_permittivity_tensor": [[4.41, 0, 0], [0, 4.41, 0], [0, 0, 4.31]], "born_charges_e": [{"site": "Ba1", "mean": 2.74, "tensor": [[2.96, 0, 0], [0, 2.96, 0], [0, 0, 2.29]]}, {"site": "Ba2", "mean": 2.79, "tensor": [[2.69, 0, 0], [0, 2.69, 0], [0, 0, 2.97]]}, {"site": "Cd", "mean": 2.89, "tensor": [[2.81, 0, 0], [0, 2.81, 0], [0, 0, 3.06]]}, {"site": "Ta", "mean": 6.64, "tensor": [[6.84, 0, 0], [0, 6.84, 0], [0, 0, 6.25]]}, {"site": "O1", "mean": -2.94, "tensor": [[-1.88, 0, 0], [0, -4.14, -1.59], [0, -1.47, -2.81]]}, {"site": "O2", "mean": -2.61, "tensor": [[-2.99, 0.61, -0.82], [0.61, -2.28, 0.47], [-0.83, 0.48, -2.56]]}], "infrared_active_frequencies_cm-1": [86, 88, 103, 103, 115, 153, 172, 194, 225, 263, 394, 407, 512, 560, 642, 829], "permittivity_that_each_adds": [2.35, 11.1, 3.97, 2.34, 1.77, 8.57, 1.7, 3.4, 2.27, 2.2, 0.0, 0.01, 0.45, 0.48, 0.42, 0.01], "other_optical_frequencies_cm-1": [72, 86, 86, 110, 120, 199, 235, 240, 341, 397, 594, 825], "highest_polar_longitudinal_frequency_cm-1": 835}, "structure": {"cell": {"a": 5.885, "c": 7.273}, "sites": [["Ba", "1a", 0, 0, 0], ["Ba", "2d", "1/3", "2/3", 0.3369], ["Cd", "1b", 0, 0, 0.5], ["Ta", "2d", "1/3", "2/3", 0.832], ["O", "3e", 0.5, 0, 0], ["O", "6i", 0.1767, 0.8233, 0.6864]], "relaxed_in": "r²SCAN", "starting_structure": "a calculated one from the Materials Project"}, "ground_state": {"method": "r²SCAN", "program": "dft", "energy_above_hull_meV_per_atom": 0, "magnetic_order": "none"}, "notes_on_the_results": {"notes": ["Of the 41.1 that the ions add to the mean permittivity, 11.1 comes from the vibration at 88 cm⁻¹ (kinetic energy 59% Ba and 34% O), 8.57 from that at 153 cm⁻¹ (57% Cd and 38% O) and 3.97 from that at 103 cm⁻¹ (51% O and 46% Ba). The lowest vibration that adds 0.1 or more is at 86 cm⁻¹ (89% Ba), and adds 2.35. The polar vibrations' mean frequency, weighted by what each adds and taken over inverse squares, is 115 cm⁻¹.", "The lowest optical vibration's kinetic energy is 100% O, and the highest one's 100% O.", "The structure's symmetry forbids piezoelectricity."]}, "run_times": {"this_property": ["r²SCAN DFPT Γ-point phonons, permittivity and Born charges with their ground state (15 atoms, 4×4×4 k-mesh, further k-points of its own for the field's response): 34 s on 16 vCPUs (AMD EPYC)."]}}